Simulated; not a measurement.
{"property": "hyperfine couplings of a paramagnetic defect, as ESR and ENDOR would see them", "host": "zinc-blende GaAs", "formula": "GaAs", "defect": "As on a site of Ga next to Mg on a site of Ga", "symbol": "As_Ga–Mg_Ga", "charge": 0, "spin_S": "1/2", "method": "Every coupling is calculated by DFT, and not measured, in the plane-wave PAW program VASP 6.6.1 (a patched build), with the tensors as in Szász, Hornos, Marsman and Gali (Phys. Rev. B 88, 075202). Each is under its method's name: the screened hybrid HSE06; DD-PBE0, an unscreened hybrid with a share of 1/ε∞ = 0.086 of exact exchange (with ε∞ from r²SCAN in our DFT code); the meta-GGA r²SCAN; or the GGA PBEsol. With less exact exchange a trapped carrier tends to spread further. The cell has 216 sites, on r²SCAN's lattice from our DFT code, with one mean-value k-point, a cutoff of 405 eV and the PAW files As_GW, Ga_GW and Mg_pv. The starting structure and the spin came from an earlier search over sites, shapes and spins, in r²SCAN and HSE06 in our DFT code. HSE06 relaxed it at that spin, aiming at forces under 0.05 eV/Å. Each method was then made self-consistent at that one structure and spin, from HSE06's orbitals. To show the one k-point's error, which is probably smaller in the hybrids, PBEsol was also run on a 2×2×2 Monkhorst–Pack mesh. It leaves out the frozen core's polarisation at As, Ga and Mg. No quadrupole coupling is given for Ga, as the field gradient there depends too much on the PAW file or on spin–orbit coupling. The calculation is scalar-relativistic, with no spin–orbit coupling, and so has no g shift and no orbital term. It has no vibrations either. Nuclear spins, moments and abundances are from EasySpin's table, after Stone (IAEA INDC(NDS)-0658 and 0650).", "lab_check": "For nuclei other than transition-metal guests' own, the method passed its check against 73 measured couplings of 45 centres: HSE06's median error in a coupling's size was 7%, with 65 within 30%. DD-PBE0's was 7%, r²SCAN's 10% and PBEsol's 19%. HSE06's median error in 16 measured quadrupole couplings' sizes was 8%, and 58 of 71 centres had the point group of their source's model. Signs weren't checked, and many of the measured values were read from abstracts or from others' tables. Another 8 measured centres have no finished calculation.", "known_error": "In tests in HSE06 on a few centres, the largest coupling of the atom with the most spin changed by up to 7% in a cell twice as large (5 centres, in SiC, AlN, Si₃N₄ and HfO₂), by up to 3% with a higher cutoff and finer grids (9 centres), and by under 1% when relaxed further (10). In the first two of those tests, weaker couplings changed by up to 11% and 6%. All of those were at the Γ point. For five more centres in smaller cells of InGaZnO₄, In₂O₃ and ZnO, three of them at a mean-value point, the higher cutoff and finer grids changed none by over 4%. In narrower gaps the spin reaches further, and the errors are larger: for Se⁺ in Si, in PBEsol, 512 sites on a mesh changed the nearest Si's coupling by about 20%, and a weaker one by over a factor of two. Each PAW file was tested on a few small radicals or free ions, against all-electron X2C in PySCF in the same functional, with the coupling's operator by our own code. Each isotope below has VASP's error in a for the worst test with s-like spin, and for the worst with pure p or d spin, whose a comes from polarisation alone, where there was such a test. Those errors are percentages of the all-electron HSE06 value, and a positive one lies on the side away from zero. With p or d spin, much of r²SCAN's and PBEsol's difference from HSE06 in a is this error in the core's treatment, so b and the atoms' spins compare the functionals more fairly. The field gradients weren't tested in that way. Quadrupole couplings of B, Zn, Ga, Ge and In may be somewhat off. Searching 61 defects again, with three times the random moves, found a lower state at 7 of their 183 stable charges (4%).", "definitions": "Couplings are for H = S·A·I, with the state's whole spin S, and include the sign of the isotope's magnetic moment. The isotropic part a is the contact term. The axial part b is half of the dipolar principal value of largest size, so an axial tensor has a + 2b along its axis and a − b across it. At g = 2, 28.0 MHz splits a line by 1 mT. Vzz is the electric field gradient's principal value of largest size, and η is |Vxx − Vyy|/|Vzz|. In the methods other than HSE06, b and Vzz are from the principal values whose axes lie nearest to HSE06's. An atom's spin is the net spin, in electrons, of all the space that is nearer to it than to any other atom, so a vacancy's is shared among its neighbours. The parts by angular momentum are those within its PAW sphere, which misses much of a diffuse orbital and can take in some of a neighbour's. Places are in Å from the defect's middle. They and the axes are in the Cartesian frame of the primitive cell below. A small v is a vacancy.", "notes": ["Its relaxation ended with a force of 0.17 eV/Å."], "structure_in_HSE06": {"in_words": "One As lies on a 4-fold site of Ga, with 4 As at 2.46 to 2.57 Å. One Mg lies on a 4-fold site of Ga, with 4 As at 2.53 to 2.58 Å. Those two atoms are 4.08 Å apart.", "atoms_as_element_x_y_z_spin": ["As 1.44 0.01 1.44 0.05", "Mg -1.44 -0.01 -1.44 0.00", "As 0.05 1.48 0.05 0.08", "As 0.02 -1.45 -2.93 0.00", "As 2.88 1.53 2.88 0.17", "As -2.93 -1.45 0.02 0.00", "As -2.90 1.49 -2.90 0.00", "As 2.87 -1.44 -0.13 0.20", "As -0.13 -1.45 2.86 0.20"]}, "spin_on_all_atoms_by_element": {"HSE06": {"As": 0.85, "Ga": 0.15, "Mg": 0.0}, "DD-PBE0": {"As": 0.83, "Ga": 0.17, "Mg": 0.0}, "r²SCAN": {"As": 0.86, "Ga": 0.14, "Mg": 0.0}, "PBEsol": {"As": 0.81, "Ga": 0.19, "Mg": 0.0}, "PBEsol on the mesh": {"As": 0.82, "Ga": 0.18, "Mg": 0.0}}, "isotopes": {"⁷⁵As": {"I": "3/2", "γ/2π_MHz/T": 7.315, "Q_barn": 0.314, "natural_abundance_percent": 100.0, "tests_on_radicals": {"with s-like spin": {"all_electron_a_in_HSE06_MHz": 1127, "VASP's_error_percent": {"HSE06": 2, "r²SCAN": -3, "PBEsol": 3}}, "with pure p spin": {"all_electron_a_in_HSE06_MHz": -25.0, "VASP's_error_percent": {"HSE06": 43, "r²SCAN": 218, "PBEsol": -30}}, "VASP's_error_in_b_in_HSE06_percent": 1}}, "²⁵Mg": {"I": "5/2", "γ/2π_MHz/T": -2.608, "Q_barn": 0.199, "natural_abundance_percent": 10.0, "tests_on_radicals": {"with s-like spin": {"all_electron_a_in_HSE06_MHz": -177, "VASP's_error_percent": {"HSE06": 0, "r²SCAN": -6, "PBEsol": 0}}, "VASP's_error_in_b_in_HSE06_percent": 1}}, "⁶⁹Ga": {"I": "3/2", "γ/2π_MHz/T": 10.248, "Q_barn": 0.171, "natural_abundance_percent": 60.108, "tests_on_radicals": {"with s-like spin": {"all_electron_a_in_HSE06_MHz": 1783, "VASP's_error_percent": {"HSE06": 1, "r²SCAN": -4, "PBEsol": 1}}, "with pure p spin": {"all_electron_a_in_HSE06_MHz": -310, "VASP's_error_percent": {"HSE06": 6, "r²SCAN": 39, "PBEsol": 2}}, "VASP's_error_in_b_in_HSE06_percent": 3}}}, "about_the_shells": "No symmetry was imposed on the runs. The approximate point group has those of the crystal's operations that keep the nearby atoms within 0.07 Å (0.2 Å in a flexible network, if its bonds match), and the main spins and their couplings within 15%, in HSE06 or on a mesh if one was run. Spins and tensors are averaged over it, since the supercell and its k-point often have less symmetry than the defect. Where they split like nuclei by more than that, the group found is too low. A shell is the nuclei of one element that lie about as far from the defect's middle and whose principal values match within about 5% of the largest, by symmetry or by chance. Its values are their mean, and its place, neighbours and axis are those of one of them. Only the defect's own atoms, those with the most spin and the most strongly coupled are given, and none that lies nearly as close to the defect's image in the next cell. The values are for one frozen structure, whose spin can be gathered on fewer atoms than ESR finds. A real centre that hops or tunnels between like distortions shows their average, and one on another of the host's sites may differ.", "approximate_point_group": "Cs", "shells": [{"nucleus": "⁷⁵As", "count": 1, "role": "the defect's own", "place_Å": "1.44 0.01 1.44", "from_the_nearest_atom_with_the_most_spin_Å": 2.57, "neighbours": "4 As at 2.46 to 2.57 Å", "spin_on_each_atom": {"DD-PBE0": 0.073, "r²SCAN": 0.059, "PBEsol": 0.088, "PBEsol on the mesh": 0.085}, "spin_in_its_sphere_in_HSE06": {"s": 0.109, "p": -0.034, "d": 0.001}, "isotropic_a_MHz": {"HSE06": 2725, "DD-PBE0": 2469, "r²SCAN": 2606, "PBEsol": 2237, "PBEsol on the mesh": 2299}, "axial_b_MHz": {"PBEsol": 8.44, "PBEsol on the mesh": 5.55}, "principal_values_in_HSE06_MHz": [2757, 2713, 2705], "axis_of_b_in_HSE06": "-0.54 0.64 -0.54", "quadrupole_coupling_eQVzz/h_MHz": {"HSE06": -24.1, "DD-PBE0": -19.0, "r²SCAN": -19.7, "PBEsol": -15.3, "PBEsol on the mesh": -19.0}, "η_in_HSE06": 0.06}, {"nucleus": "²⁵Mg", "count": 1, "role": "the defect's own", "place_Å": "-1.44 -0.01 -1.44", "from_the_nearest_atom_with_the_most_spin_Å": 4.73, "neighbours": "4 As at 2.53 to 2.58 Å", "spin_on_each_atom": {"HSE06": 0.003, "DD-PBE0": 0.003, "r²SCAN": 0.002, "PBEsol": 0.003, "PBEsol on the mesh": 0.004}, "isotropic_a_MHz": {"HSE06": 0.66, "DD-PBE0": 0.58, "r²SCAN": 0.68, "PBEsol": 0.42, "PBEsol on the mesh": 0.34}, "axial_b_MHz": {"HSE06": -0.01, "DD-PBE0": -0.01, "r²SCAN": -0.02, "PBEsol": -0.02, "PBEsol on the mesh": 0.0}, "principal_values_in_HSE06_MHz": [0.68, 0.66, 0.63], "quadrupole_coupling_eQVzz/h_MHz": {"HSE06": 2.45, "DD-PBE0": 2.33, "r²SCAN": 2.41, "PBEsol": 2.2, "PBEsol on the mesh": 2.28}, "η_in_HSE06": 0.47}, {"nucleus": "⁷⁵As", "count": 2, "role": "the one with the most spin in HSE06", "place_Å": "2.87 -1.44 -0.13", "neighbours": "3 Ga at 2.47 to 2.49 Å and 1 As at 2.57 Å", "spin_on_each_atom": {"HSE06": 0.198, "DD-PBE0": 0.179, "r²SCAN": 0.197, "PBEsol": 0.161, "PBEsol on the mesh": 0.161}, "spin_in_its_sphere_in_HSE06": {"s": 0.011, "p": 0.098}, "isotropic_a_MHz": {"HSE06": 226, "DD-PBE0": 194, "r²SCAN": 217, "PBEsol": 182, "PBEsol on the mesh": 166}, "axial_b_MHz": {"HSE06": 65.9, "DD-PBE0": 59.9, "r²SCAN": 65.8, "PBEsol": 53.4, "PBEsol on the mesh": 53.8}, "principal_values_in_HSE06_MHz": [358, 161, 159], "axis_of_b_in_HSE06": "-0.57 0.57 0.59", "quadrupole_coupling_eQVzz/h_MHz": {"HSE06": 123, "DD-PBE0": 117, "r²SCAN": 117, "PBEsol": 112, "PBEsol on the mesh": 112}, "η_in_HSE06": 0.11}, {"nucleus": "⁷⁵As", "count": 1, "place_Å": "2.88 1.53 2.88", "from_the_nearest_atom_with_the_most_spin_Å": 4.23, "neighbours": "3 Ga at 2.47 to 2.49 Å and 1 As at 2.53 Å", "spin_on_each_atom": {"HSE06": 0.167, "DD-PBE0": 0.153, "r²SCAN": 0.167, "PBEsol": 0.139, "PBEsol on the mesh": 0.137}, "spin_in_its_sphere_in_HSE06": {"s": 0.009, "p": 0.083}, "isotropic_a_MHz": {"HSE06": 169, "DD-PBE0": 147, "r²SCAN": 164, "PBEsol": 140, "PBEsol on the mesh": 120}, "axial_b_MHz": {"HSE06": 55.8, "DD-PBE0": 51.3, "r²SCAN": 55.9, "PBEsol": 46.2, "PBEsol on the mesh": 45.9}, "principal_values_in_HSE06_MHz": [281, 114, 112], "axis_of_b_in_HSE06": "0.57 0.60 0.57", "quadrupole_coupling_eQVzz/h_MHz": {"HSE06": 117, "DD-PBE0": 110, "r²SCAN": 111, "PBEsol": 105, "PBEsol on the mesh": 106}, "η_in_HSE06": 0.01}, {"nucleus": "⁶⁹Ga", "count": 2, "place_Å": "7.10 0.02 -4.31", "from_the_nearest_atom_with_the_most_spin_Å": 6.12, "neighbours": "4 As at 2.45 to 2.46 Å", "spin_on_each_atom": {"HSE06": 0.007, "DD-PBE0": 0.007, "r²SCAN": 0.007, "PBEsol": 0.008, "PBEsol on the mesh": 0.007}, "spin_in_its_sphere_in_HSE06": {"s": 0.003, "p": 0.003}, "isotropic_a_MHz": {"PBEsol": 49.4, "PBEsol on the mesh": 34.3}, "axial_b_MHz": {"HSE06": 1.48, "DD-PBE0": 1.49, "r²SCAN": 1.64, "PBEsol": 1.49, "PBEsol on the mesh": 1.34}, "principal_values_in_HSE06_MHz": [42.4, 38.1, 37.8], "axis_of_b_in_HSE06": "0.35 0.80 -0.49"}, {"nucleus": "⁶⁹Ga", "count": 2, "place_Å": "-4.31 -5.68 1.40", "from_the_nearest_atom_with_the_most_spin_Å": 6.12, "neighbours": "4 As at 2.45 to 2.46 Å", "spin_on_each_atom": {"HSE06": 0.007, "DD-PBE0": 0.007, "r²SCAN": 0.007, "PBEsol": 0.008, "PBEsol on the mesh": 0.006}, "spin_in_its_sphere_in_HSE06": {"s": 0.002, "p": 0.003}, "isotropic_a_MHz": {"PBEsol": 49.0, "PBEsol on the mesh": 34.1}, "axial_b_MHz": {"HSE06": 1.39, "DD-PBE0": 1.4, "r²SCAN": 1.54, "PBEsol": 1.4, "PBEsol on the mesh": 1.26}, "principal_values_in_HSE06_MHz": [41.5, 37.5, 37.2], "axis_of_b_in_HSE06": "0.52 0.32 0.79"}, {"nucleus": "⁶⁹Ga", "count": 2, "place_Å": "7.10 5.71 1.40", "from_the_nearest_atom_with_the_most_spin_Å": 8.45, "neighbours": "4 As at 2.45 to 2.46 Å", "spin_on_each_atom": {"HSE06": 0.006, "DD-PBE0": 0.007, "r²SCAN": 0.007, "PBEsol": 0.007, "PBEsol on the mesh": 0.006}, "spin_in_its_sphere_in_HSE06": {"s": 0.002, "p": 0.003}, "isotropic_a_MHz": {"PBEsol": 46.3, "PBEsol on the mesh": 31.5}, "axial_b_MHz": {"HSE06": 1.26, "DD-PBE0": 1.29, "r²SCAN": 1.4, "PBEsol": 1.3, "PBEsol on the mesh": 1.13}, "principal_values_in_HSE06_MHz": [38.4, 34.8, 34.5], "axis_of_b_in_HSE06": "-0.33 -0.50 0.80"}, {"nucleus": "⁶⁹Ga", "count": 2, "place_Å": "1.39 -2.83 4.26", "from_the_nearest_atom_with_the_most_spin_Å": 2.48, "neighbours": "4 As at 2.46 to 2.48 Å", "spin_on_each_atom": {"HSE06": 0.003, "DD-PBE0": 0.004, "r²SCAN": 0.002, "PBEsol": 0.004, "PBEsol on the mesh": 0.005}, "spin_in_its_sphere_in_HSE06": {"s": -0.002, "p": -0.002, "d": 0.003}, "isotropic_a_MHz": {"HSE06": -22.9, "DD-PBE0": -18.4, "r²SCAN": -21.0, "PBEsol": -13.7, "PBEsol on the mesh": -11.6}, "axial_b_MHz": {"HSE06": -0.3, "DD-PBE0": -0.12, "r²SCAN": -0.45, "PBEsol": -0.01, "PBEsol on the mesh": -0.17}, "principal_values_in_HSE06_MHz": [-23.5, -22.8, -22.3], "axis_of_b_in_HSE06": "0.21 -0.69 0.70"}], "agreement_between_methods": {"about": "Each is against HSE06. The overlap is 1 − Σ|s − s′|/Σ(|s| + |s′|) over all atoms, and is 1 where their spins are the same. The counts and the mean are over the shells above that have a principal value of 5 MHz or more in HSE06, and the mean is of the changes' sizes, in the principal value whose axis lies nearest to that of HSE06's largest.", "DD-PBE0": {"overlap_of_the_atoms'_spins": 0.95, "shells_with_the_same_sign_of_a": "7 of 7", "same_strongest_shell": true, "mean_change_in_the_largest_principal_value_percent": 12}, "r²SCAN": {"overlap_of_the_atoms'_spins": 0.98, "shells_with_the_same_sign_of_a": "7 of 7", "same_strongest_shell": true, "mean_change_in_the_largest_principal_value_percent": 5}, "PBEsol": {"overlap_of_the_atoms'_spins": 0.89, "shells_with_the_same_sign_of_a": "7 of 7", "same_strongest_shell": true, "mean_change_in_the_largest_principal_value_percent": 25}}, "host_crystal": {"space_group": "F-43m", "primitive_cell_Å": ["2.8340 -2.8341 0.0000", "-2.8340 0.0000 -2.8340", "2.8340 2.8341 0.0000"], "supercell_matrix": [[3, 6, 3], [3, 0, 3], [3, 0, -3]], "nearest_image_Å": 17}, "run_times": ["a rough start in PBEsol or PBEsol+U, an HSE06 relaxation, and the couplings in HSE06 and then in the three other methods, and in PBEsol on a mesh, in VASP (216 atoms): 37,733 s on 32 vCPUs (Intel Xeon)."]}